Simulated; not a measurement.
{"formula": "TiFeSb", "space_group": "F-43m", "property": "magnetocrystalline anisotropy and orbital moments", "method": {"name": "r²SCAN with spin–orbit coupling, by second variation with a local stand-in for r²SCAN's exchange–correlation kernel in the spins' response", "program": "dft", "known_error": "We haven't tested its orbital moments against measurements."}, "notes": ["Orbital moments are means over a site's atoms, within atomic spheres, in second variation, and positive where parallel to the atom's spin.", "The finest k-mesh has 729 points, with 43 empty bands and a smearing of 0.1 eV.", "The remaining notes are on the crystal's structure and ground state.", "r²SCAN puts the magnetic metals Cr, Fe and Co too low in energy beside many of their compounds, so one that has been made can seem unstable, most of all where that element is among its competing phases.", "r²SCAN can give a metal moments that are too large, or that the real one lacks, and can choose the wrong order."], "structure": {"cell": {"a": 5.997}, "sites": [["Ti", "4a", 0, 0, 0], ["Fe", "4c", 0.25, 0.25, 0.25], ["Sb", "4b", 0.5, 0.5, 0.5]], "relaxed_in": "r²SCAN", "starting_structure": "a calculated one from the Materials Project"}, "values": {"anisotropy_constant_MJ_per_m3": null, "spin_magnetisation_T": 0.21, "orbital_moments_μB": {"spins along a": {"Ti": -0.012, "Fe": 0.05}}}, "ground_state": {"method": "r²SCAN", "program": "dft", "energy_above_hull_meV_per_atom": 22, "magnetic_order": "ferrimagnetic"}, "notes_on_the_results": {"notes": ["Spin–orbit coupling is added to the collinear state by second variation. In r²SCAN the spin moments within atomic spheres are Ti −0.84, Fe 2.04 μB.", "The crystal and its order are cubic, so to second order in the coupling no direction is favoured. The fourth-order constant that is left isn't calculated. In a metal it is usually some hundredths of a MJ/m³, but can be much more where an atom has a large orbital moment."]}, "run_times": {"this_property": ["r²SCAN single point with force-theorem magnetic anisotropy (3 atoms, 9×9×9 k-mesh, spin-polarised): 18 s on 4 vCPUs (AMD EPYC)."]}}